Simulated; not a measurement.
{"material": "amorphous SiO₂/largely crystalline HfO₂ with an oxide layer of 75% Ti and 25% In", "family": "dipole layers between amorphous silica and largely crystalline hafnia", "design": {"dopant": "In", "codopant": "Ti", "share": 75}, "added_cations_1e14_per_cm2": {"In": 1.81, "Ti": 5.44}, "method": "Learned potentials made this structure. NEP89 quenched the two films, and PET-MAD relaxed them, and then, with every mass set to 25 u, melted the middle of the stack at 5000 K, held it at 3200 K for 4.5 ps, cooled it to 1400 K in 9 ps and then to 100 K, and relaxed it. r²SCAN at 500 eV (PAW, Γ point, dipole correction) then relaxed it for up to 12 steps, towards 0.12 eV/Å. Atoms tagged 0 stayed where the potentials put them, and those tagged 2 moved as one body. The undoped stacks' and crystalline oxides' values were calculated beforehand in the DFT code, with the same PAW files. A threshold shift is the vacuum step of a blank, which is the same stack with a layer of HfO₂, less this stack's.", "check_against_measurements": "This method missed its check: for six elements, differences between mean shifts were 0.32 V off, where 0.25 was allowed and predicting no change gives 0.44. That supports a large change's direction, and not its size. The other quantities are unchecked. No measured shift was compared for In. Measured with Ti alone, in other stacks: about +0.25 V for 1 nm of its oxide (Maeng et al., Applied Physics Letters 96, 082905, 2010).", "limits": "There is no silicon channel, gate metal or fixed charge, and the layer was put at the interface by hand. The potentials have no explicit long-range electrostatics. PET-MAD's energies favour large dipoles more than r²SCAN's do, so it probably exaggerates differences between layers. The slab's free faces can set its gap. The melt's height is fixed by an assumed volume for each oxide, which the added thickness mostly repeats.", "note": "This is one small glass. Its step scatters from glass to glass by 0.6 to 1.2 V, depending on the layer, so only the mean of many is a prediction. A state's shares are as the DFT code divides it among the atoms, and another division would give other shares.", "zero_of_the_shifts": "The blank only adds HfO₂ to HfO₂, which should shift nothing, yet its vacuum step lies 0.26 ± 0.05 V from that of the stack with no layer, for an unknown cause. So the zero of these shifts is unsure by about that much, and those from the blank were mostly more negative than the measured ones. This layer's mean shift is negative from the blank and positive from the stack with no layer, so the calculation doesn't show which way it moves a threshold.", "threshold_shift_of_all_cells_V": {"mean": -0.133, "standard_error": 0.06, "cells": 127, "mean_from_the_stack_with_no_layer": 0.128}, "r2SCAN": {"vacuum_step_hafnia_less_silica_eV": -1.884, "slab_gap_eV": 3.298, "highest_filled_state_shares": {"O": 0.94, "Si": 0.02, "Hf": 0.0, "In": 0.0, "Ti": 0.03}, "lowest_empty_state_shares": {"O": 0.31, "Si": 0.01, "Hf": 0.04, "In": 0.18, "Ti": 0.46}, "threshold_shift_V": 0.023, "largest_force_left_eV_per_angstrom": 0.089, "dopants": {"In": {"effective_coordination_number": 4.81, "oxygen_bond_angstrom": 2.141, "share_of_its_oxygens_on_Si": 0.2, "share_of_its_oxygens_on_Hf": 0.6}, "Ti": {"effective_coordination_number": 4.52, "oxygen_bond_angstrom": 1.883, "share_of_its_oxygens_on_Si": 0.45, "share_of_its_oxygens_on_Hf": 0.3}}, "Si_O_Si_bridges": 43, "oxygens_on_one_Si": 10, "O_O_bonds": 0}, "structure_from_the_learned_potentials": {"cell_angstrom": [10.5, 10.5, 29.0], "elements": "O O O O Si O Si O O O O O Si O O Si Si Si O Si Si O O O Si O Si O O Si O O O Si O O O O O Si Si O O Si O O O O O Si Si O O O O O O Si Si O Si O O O Si Si O O Si O O Si O Hf Hf O O O O O O O O O O O O Hf O O Hf Hf O O O Hf Hf O O Hf O Hf Hf O Hf Hf Hf Hf O O Hf O Hf O O O O O O O O O O Hf O O O O Hf Hf Hf Hf O O O O Hf O Hf O O Hf O O In O Ti O Ti O O Ti O O O O O O O In O O O Ti Ti Ti O", "tags": "01001111001000010100011011110001001000001110110010001011111100011010110121211222221112211222122211121112112111222212111121112122211212222221211111111111111111111111111", "positions_angstrom": [[7.958, 3.794, 7.737], [5.997, 8.403, 10.128], [5.118, 6.359, 5.437], [9.864, 5.05, 6.186], [2.872, 9.764, 9.675], [0.803, 2.896, 9.87], [2.127, 6.228, 12.967], [5.954, 1.601, 11.73], [9.252, 0.925, 7.888], [0.346, 1.408, 5.755], [2.766, 5.698, 11.582], [6.62, 9.999, 7.751], [1.799, 3.466, 8.699], [5.679, 4.941, 7.526], [5.818, 0.955, 5.578], [9.956, 7.238, 12.348], [1.825, 1.175, 6.433], [4.643, 2.188, 12.466], [1.164, 7.209, 6.644], [4.845, 2.131, 6.128], [5.746, 4.946, 5.893], [6.56, 3.252, 9.783], [4.213, 3.565, 11.745], [1.703, 10.051, 6.438], [0.752, 1.404, 10.536], [3.5, 1.033, 12.486], [6.34, 6.854, 10.576], [5.093, 5.779, 10.388], [5.318, 7.782, 7.766], [0.31, 5.913, 7.218], [3.46, 8.271, 6.092], [4.717, 9.282, 13.197], [8.858, 8.914, 8.917], [5.643, 9.071, 8.7], [3.004, 9.179, 11.204], [2.117, 8.838, 8.517], [7.311, 4.863, 5.428], [4.976, 3.59, 5.377], [1.847, 2.175, 7.721], [2.095, 8.552, 6.918], [8.981, 7.354, 9.383], [9.022, 8.21, 13.255], [7.552, 0.681, 9.88], [9.296, 1.217, 6.259], [9.39, 5.778, 12.835], [3.161, 4.057, 9.435], [4.357, 10.012, 9.018], [9.771, 6.56, 8.243], [7.587, 6.533, 9.556], [6.4, 3.652, 8.21], [5.002, 7.804, 6.166], [8.697, 2.614, 5.683], [9.801, 7.407, 10.762], [8.28, 0.032, 5.709], [10.108, 0.327, 10.164], [8.432, 2.498, 11.554], [1.046, 7.392, 12.634], [8.877, 0.027, 9.177], [7.136, 2.02, 10.706], [2.199, 9.663, 13.811], [6.719, 10.214, 6.114], [3.318, 1.574, 5.855], [5.481, 2.404, 7.639], [1.269, 5.12, 13.832], [9.399, 1.91, 12.74], [8.514, 4.124, 6.24], [2.116, 0.674, 9.998], [6.064, 8.851, 5.489], [3.835, 4.788, 10.75], [6.903, 6.868, 12.068], [1.253, 4.799, 7.95], [3.347, 9.896, 12.646], [6.34, 2.408, 21.8], [9.009, 9.294, 19.515], [7.805, 2.406, 23.192], [2.336, 5.829, 17.651], [10.232, 4.172, 19.922], [1.087, 5.909, 21.803], [1.087, 9.413, 21.799], [1.09, 2.412, 21.809], [9.063, 9.422, 21.602], [3.851, 7.662, 23.559], [5.0, 9.122, 17.812], [10.261, 2.441, 17.987], [2.393, 0.69, 19.64], [6.657, 4.154, 23.622], [3.814, 9.423, 21.603], [1.031, 0.684, 18.129], [1.424, 7.617, 16.028], [3.849, 4.16, 23.569], [5.227, 7.657, 22.093], [7.81, 5.906, 23.191], [7.739, 4.191, 19.637], [1.412, 7.661, 23.612], [9.065, 2.41, 21.61], [5.221, 0.659, 22.092], [6.261, 4.226, 18.225], [4.859, 2.507, 17.883], [7.076, 8.157, 14.763], [10.471, 0.662, 22.094], [4.987, 0.595, 19.712], [6.324, 7.661, 18.483], [3.636, 9.414, 19.362], [6.662, 7.657, 23.618], [3.596, 5.867, 19.453], [6.062, 0.59, 17.732], [7.81, 9.41, 23.188], [3.602, 2.442, 19.467], [9.958, 0.663, 19.892], [2.248, 2.502, 17.831], [2.559, 5.909, 23.188], [6.337, 9.408, 21.803], [2.558, 2.41, 23.197], [9.097, 4.161, 23.566], [7.372, 1.979, 18.392], [1.406, 0.659, 23.621], [4.966, 4.124, 19.94], [8.574, 5.61, 15.114], [2.274, 9.441, 17.808], [6.048, 5.549, 14.064], [9.096, 0.658, 23.567], [10.283, 7.688, 19.938], [2.498, 7.614, 19.575], [8.867, 5.933, 19.477], [6.654, 0.659, 23.618], [1.638, 0.722, 16.087], [3.848, 0.662, 23.565], [1.409, 4.163, 23.624], [10.474, 7.662, 22.09], [8.935, 2.51, 19.489], [1.078, 7.664, 18.119], [10.473, 4.158, 22.098], [7.478, 6.032, 17.963], [9.064, 5.912, 21.606], [9.102, 7.663, 23.559], [3.817, 5.906, 21.606], [2.558, 9.413, 23.187], [3.814, 2.414, 21.611], [5.222, 4.155, 22.097], [10.312, 5.986, 18.086], [6.338, 5.905, 21.807], [0.93, 4.206, 18.155], [5.034, 5.936, 18.066], [2.422, 4.197, 19.643], [5.51, 9.58, 14.986], [4.986, 7.69, 19.992], [9.932, 4.712, 14.429], [10.321, 9.399, 17.988], [8.496, 9.687, 14.526], [9.503, 3.036, 13.906], [10.119, 9.625, 15.267], [7.568, 6.628, 13.794], [0.698, 4.556, 16.059], [4.662, 0.57, 16.149], [3.121, 6.572, 14.21], [8.717, 0.556, 13.335], [6.386, 3.882, 16.247], [4.956, 2.58, 14.023], [7.259, 10.487, 15.767], [3.347, 2.123, 16.067], [7.379, 9.603, 18.41], [3.515, 4.24, 15.638], [0.408, 1.659, 12.119], [2.183, 5.688, 15.638], [5.312, 4.212, 14.915], [1.392, 9.471, 15.409], [7.759, 7.633, 19.906]]}, "structure_after_r2SCAN": {"cell_angstrom": [10.5, 10.5, 29.0], "elements": "O O O O Si O Si O O O O O Si O O Si Si Si O Si Si O O O Si O Si O O Si O O O Si O O O O O Si Si O O Si O O O O O Si Si O O O O O O Si Si O Si O O O Si Si O O Si O O Si O Hf Hf O O O O O O O O O O O O Hf O O Hf Hf O O O Hf Hf O O Hf O Hf Hf O Hf Hf Hf Hf O O Hf O Hf O O O O O O O O O O Hf O O O O Hf Hf Hf Hf O O O O Hf O Hf O O Hf O O In O Ti O Ti O O Ti O O O O O O O In O O O Ti Ti Ti O", "tags": "01001111001000010100011011110001001000001110110010001011111100011010110121211222221112211222122211121112112111222212111121112122211212222221211111111111111111111111111", "positions_angstrom": [[7.958, 3.794, 7.737], [5.999, 8.385, 10.124], [5.118, 6.359, 5.437], [9.864, 5.05, 6.186], [2.89, 9.735, 9.668], [0.843, 2.889, 9.892], [2.214, 6.185, 12.784], [6.012, 1.591, 11.706], [9.252, 0.925, 7.888], [0.346, 1.408, 5.755], [2.783, 5.667, 11.378], [6.62, 9.999, 7.751], [1.799, 3.466, 8.699], [5.679, 4.941, 7.526], [5.818, 0.955, 5.578], [10.03, 7.166, 12.26], [1.825, 1.175, 6.433], [4.656, 2.113, 12.381], [1.164, 7.209, 6.644], [4.845, 2.131, 6.128], [5.746, 4.946, 5.893], [6.586, 3.251, 9.78], [4.211, 3.508, 11.693], [1.703, 10.051, 6.438], [0.794, 1.382, 10.53], [3.559, 0.921, 12.39], [6.365, 6.832, 10.544], [5.16, 5.714, 10.351], [5.318, 7.782, 7.766], [0.31, 5.913, 7.218], [3.46, 8.271, 6.092], [4.914, 9.242, 13.14], [8.858, 8.914, 8.917], [5.643, 9.071, 8.7], [3.094, 9.079, 11.155], [2.117, 8.838, 8.517], [7.311, 4.863, 5.428], [4.976, 3.59, 5.377], [1.847, 2.175, 7.721], [2.095, 8.552, 6.918], [8.979, 7.358, 9.357], [9.083, 8.121, 13.166], [7.579, 0.673, 9.874], [9.296, 1.217, 6.259], [9.483, 5.697, 12.726], [3.224, 3.996, 9.348], [4.357, 10.012, 9.018], [9.771, 6.56, 8.243], [7.594, 6.53, 9.509], [6.4, 3.652, 8.21], [5.002, 7.804, 6.166], [8.697, 2.614, 5.683], [9.844, 7.393, 10.7], [8.28, 0.032, 5.709], [10.142, 0.32, 10.148], [8.489, 2.497, 11.525], [1.113, 7.344, 12.542], [8.899, 0.022, 9.174], [7.185, 2.022, 10.684], [2.385, 9.468, 13.727], [6.719, 10.214, 6.114], [3.318, 1.574, 5.855], [5.481, 2.404, 7.639], [1.405, 5.04, 13.635], [9.448, 1.865, 12.694], [8.514, 4.124, 6.24], [2.147, 0.639, 10.01], [6.064, 8.851, 5.489], [3.892, 4.723, 10.655], [6.968, 6.838, 12.02], [1.253, 4.799, 7.95], [3.519, 9.781, 12.577], [6.633, 2.212, 21.486], [9.264, 9.109, 19.209], [8.098, 2.209, 22.878], [2.588, 5.695, 17.409], [10.532, 3.961, 19.63], [1.38, 5.712, 21.489], [1.381, 9.216, 21.485], [1.383, 2.215, 21.495], [9.356, 9.225, 21.288], [4.144, 7.466, 23.244], [5.268, 8.808, 17.342], [10.539, 2.259, 17.695], [2.682, 0.466, 19.321], [6.95, 3.958, 23.308], [4.108, 9.226, 21.289], [1.28, 0.507, 17.862], [1.531, 7.409, 15.784], [4.143, 3.964, 23.255], [5.52, 7.46, 21.779], [8.103, 5.709, 22.877], [8.036, 3.991, 19.397], [1.706, 7.465, 23.298], [9.359, 2.213, 21.296], [5.514, 0.462, 21.778], [6.569, 3.996, 17.966], [5.152, 2.364, 17.61], [7.208, 7.987, 14.777], [10.764, 0.465, 21.78], [5.261, 0.368, 19.371], [6.624, 7.436, 18.13], [3.925, 9.214, 18.994], [6.956, 7.46, 23.304], [3.894, 5.685, 19.138], [6.363, 0.472, 17.397], [8.103, 9.214, 22.874], [3.896, 2.244, 19.158], [10.242, 0.472, 19.585], [2.528, 2.308, 17.555], [2.853, 5.712, 22.874], [6.63, 9.211, 21.489], [2.851, 2.213, 22.883], [9.39, 3.964, 23.252], [7.65, 1.866, 18.079], [1.699, 0.462, 23.307], [5.261, 3.938, 19.652], [8.773, 5.565, 15.035], [2.538, 9.224, 17.449], [6.196, 5.439, 13.954], [9.39, 0.462, 23.253], [10.564, 7.506, 19.641], [2.801, 7.451, 19.297], [9.142, 5.729, 19.185], [6.947, 0.462, 23.304], [1.794, 0.577, 15.84], [4.141, 0.465, 23.251], [1.702, 3.966, 23.309], [10.768, 7.465, 21.776], [9.224, 2.323, 19.193], [1.335, 7.458, 17.882], [10.767, 3.962, 21.784], [7.766, 5.791, 17.68], [9.357, 5.715, 21.292], [9.395, 7.466, 23.245], [4.11, 5.71, 21.292], [2.852, 9.217, 22.873], [4.108, 2.217, 21.297], [5.515, 3.958, 21.783], [10.587, 5.781, 17.821], [6.632, 5.708, 21.492], [1.224, 4.006, 17.889], [5.317, 5.715, 17.744], [2.728, 4.01, 19.351], [5.515, 9.208, 15.055], [5.295, 7.518, 19.645], [10.087, 4.628, 14.327], [10.589, 9.21, 17.693], [8.584, 9.594, 14.385], [9.55, 2.96, 13.887], [10.217, 9.535, 15.087], [7.71, 6.526, 13.713], [0.921, 4.373, 15.83], [4.783, 0.399, 16.015], [3.281, 6.479, 13.977], [8.773, 0.487, 13.224], [6.68, 3.67, 15.979], [4.911, 2.461, 13.962], [7.36, 10.378, 15.62], [3.526, 1.961, 15.72], [7.596, 9.45, 18.189], [3.704, 4.17, 15.506], [0.469, 1.628, 12.113], [2.37, 5.566, 15.393], [5.48, 4.102, 14.802], [1.5, 9.3, 15.266], [8.053, 7.433, 19.566]]}, "run_times": ["melt and quench of 2 cells with the learned potential PET-MAD, 64 runs (167 atoms): 2,274 to 6,223 s each on 4 vCPUs (AMD EPYC, Intel Xeon).", "r²SCAN relaxation, 128 runs (167 atoms): 106 to 886 s each on 16 vCPUs (AMD EPYC, Intel Xeon).", "HSE06 single point, 4 runs (167 atoms): 436 to 831 s each on 16 vCPUs (AMD EPYC, Intel Xeon)."]}